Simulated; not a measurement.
{"material": "amorphous SiO₂/largely crystalline HfO₂ with an oxide layer of 75% Lu and 25% Pm", "family": "dipole layers between amorphous silica and largely crystalline hafnia", "design": {"dopant": "Pm", "codopant": "Lu", "share": 75}, "added_cations_1e14_per_cm2": {"Lu": 5.44, "Pm": 1.81}, "method": "Learned potentials made this structure. NEP89 quenched the two films, and PET-MAD relaxed them, and then, with every mass set to 25 u, melted the middle of the stack at 5000 K, held it at 3200 K for 4.5 ps, cooled it to 1400 K in 9 ps and then to 100 K, and relaxed it. r²SCAN in our DFT code at 500 eV (PAW, Γ point, dipole correction) then relaxed it for up to 12 steps, towards 0.12 eV/Å. Atoms tagged 0 stayed where the potentials put them, and those tagged 2 moved as one body. The undoped stacks' and crystalline oxides' values were calculated beforehand in our DFT code, with the same PAW files. A threshold shift is the vacuum step of a blank, which is the same stack with a layer of HfO₂, less this stack's. The learned potential is poor for open 4f shells, so it melted La in place of Pm, and only the DFT relaxation tells the two apart. There Pm is trivalent, with its 4f electrons held in the core, so their levels are left out of the gap.", "check_against_measurements": "This method missed its check: for six elements, differences between mean shifts were 0.32 V off, where 0.25 was allowed and predicting no change gives 0.44. That supports a large change's direction, and not its size. The other quantities are unchecked. No measured shift was compared for Lu. No measured shift was compared for Pm.", "limits": "There is no silicon channel, gate metal or fixed charge, and the layer was put at the interface by hand. The potentials have no explicit long-range electrostatics. PET-MAD's energies favour large dipoles more than r²SCAN's do, so it probably exaggerates differences between layers. The slab's free faces can set its gap. The melt's height is fixed by an assumed volume for each oxide, which the added thickness mostly repeats.", "note": "This is one small glass. Its step scatters from glass to glass by 0.6 to 1.2 V, depending on the layer, so only the mean of many is a prediction. A state's shares are as our DFT code divides it among the atoms, and another division would give other shares.", "caution": "Some of these results are doubtful; see the notes after them.", "zero_of_the_shifts": "The blank only adds HfO₂ to HfO₂, which should shift nothing, yet its vacuum step lies 0.26 ± 0.05 V from that of the stack with no layer, for an unknown cause. So the zero of these shifts is unsure by about that much, and those from the blank were mostly more negative than the measured ones.", "threshold_shift_of_all_cells_V": {"mean": -0.288, "standard_error": 0.068, "cells": 128, "mean_from_the_stack_with_no_layer": -0.024}, "r2SCAN": {"vacuum_step_hafnia_less_silica_eV": -0.901, "slab_gap_eV": 3.997, "highest_filled_state_shares": {"O": 0.79, "Si": 0.0, "Hf": 0.01, "Lu": 0.18, "Pm": 0.01}, "lowest_empty_state_shares": {"O": 0.43, "Si": 0.0, "Hf": 0.55, "Lu": 0.0, "Pm": 0.01}, "threshold_shift_V": 0.167, "largest_force_left_eV_per_angstrom": 0.083, "dopants": {"Lu": {"effective_coordination_number": 5.62, "oxygen_bond_angstrom": 2.213, "share_of_its_oxygens_on_Si": 0.46, "share_of_its_oxygens_on_Hf": 0.54}, "Pm": {"effective_coordination_number": 5.44, "oxygen_bond_angstrom": 2.389, "share_of_its_oxygens_on_Si": 0.55, "share_of_its_oxygens_on_Hf": 0.45}}, "Si_O_Si_bridges": 40, "oxygens_on_one_Si": 16, "O_O_bonds": 0}, "structure_from_the_learned_potentials": {"cell_angstrom": [10.5, 10.5, 29.0], "elements": "O O Si O O O O O O O Si O O O Si Si O O Si Si O O Si Si O O Si O Si Si O Si Si Si Si Si O Si Si O Si O Si O O O O O Si O O O O O O Si O O O O O O O Si O O Si O O O O O O Hf Hf Hf O O O Hf O O O O O Hf O O O Hf Hf Hf O O O Hf O O O O O Hf O O O O O O O Hf O O O O Hf O Hf O O Hf Hf O O O Hf O O O O O Hf O Hf Hf Hf Hf O Hf O O O Hf O Hf O Lu O Pm Lu O O Lu O O Lu Pm O O O O Lu Lu O O", "tags": "10100010110100101111011010000011100011111111101011110000100000100001011122112221211122111112122221211212212122121111121221112222222111121112222111111111111111111111", "positions_angstrom": [[8.652, 8.772, 10.12], [10.096, 2.97, 6.147], [1.402, 10.242, 11.423], [10.276, 7.886, 8.27], [8.275, 9.634, 7.626], [0.673, 5.413, 7.388], [8.146, 4.793, 10.499], [6.567, 9.819, 5.482], [1.015, 6.402, 9.882], [0.24, 0.763, 11.849], [7.968, 6.648, 6.496], [7.03, 0.223, 15.798], [10.433, 0.871, 7.691], [6.603, 4.826, 8.488], [5.578, 3.62, 12.599], [10.237, 1.318, 6.136], [10.038, 8.951, 18.167], [3.266, 4.095, 16.575], [9.212, 1.231, 12.034], [1.521, 5.048, 10.649], [8.426, 7.992, 5.64], [7.073, 3.268, 13.055], [3.38, 3.912, 18.183], [3.906, 7.888, 8.046], [2.849, 0.246, 12.119], [9.047, 0.356, 5.512], [1.273, 0.52, 8.522], [5.052, 3.951, 6.666], [8.095, 9.594, 6.014], [8.754, 8.41, 8.578], [3.076, 2.588, 11.163], [5.072, 7.822, 10.974], [3.018, 2.843, 9.586], [2.573, 0.771, 5.982], [4.541, 2.48, 7.117], [5.128, 10.182, 6.147], [6.321, 8.831, 11.395], [3.329, 1.779, 12.522], [7.92, 8.93, 11.559], [8.069, 0.029, 11.984], [6.564, 5.054, 10.122], [4.067, 7.813, 12.204], [6.176, 1.455, 16.516], [2.602, 4.418, 9.597], [1.894, 5.511, 12.142], [2.347, 10.496, 7.418], [4.964, 1.978, 12.665], [4.578, 6.407, 7.897], [9.31, 3.702, 10.15], [0.207, 4.102, 10.864], [5.968, 6.494, 10.546], [8.899, 2.271, 10.814], [7.896, 7.128, 8.065], [5.435, 1.147, 6.829], [3.135, 2.264, 6.321], [9.962, 4.317, 7.109], [8.943, 1.688, 13.545], [4.354, 2.448, 8.723], [2.32, 7.533, 7.807], [6.473, 6.124, 6.138], [8.878, 5.3, 6.386], [1.109, 0.936, 5.301], [4.278, 8.315, 9.587], [0.96, 6.769, 8.282], [9.624, 3.639, 8.556], [4.681, 8.892, 7.032], [5.628, 5.337, 7.289], [1.774, 1.98, 9.036], [3.78, 10.468, 5.223], [1.306, 8.849, 12.137], [1.975, 4.0, 19.043], [1.296, 10.063, 9.809], [5.833, 5.572, 21.767], [7.088, 2.07, 23.348], [0.661, 2.002, 19.473], [6.076, 1.981, 19.637], [8.556, 5.574, 21.953], [5.834, 2.071, 21.766], [5.796, 0.321, 23.723], [0.793, 1.459, 16.076], [5.794, 7.327, 23.722], [9.926, 10.484, 16.109], [4.143, 7.353, 16.402], [6.521, 3.863, 19.928], [0.541, 3.823, 23.715], [9.672, 7.322, 22.241], [1.894, 7.092, 19.437], [4.658, 4.515, 13.571], [7.246, 8.952, 17.81], [5.621, 8.994, 16.126], [8.66, 7.273, 18.184], [7.09, 9.069, 23.348], [9.967, 0.339, 20.026], [3.308, 2.073, 21.962], [5.836, 9.067, 21.765], [9.67, 3.822, 22.24], [0.542, 0.322, 23.715], [4.28, 5.311, 18.558], [8.558, 9.071, 21.954], [4.233, 2.628, 18.798], [1.798, 10.283, 15.27], [4.42, 7.325, 22.253], [9.941, 7.317, 20.126], [8.237, 7.32, 23.771], [2.982, 3.822, 23.774], [4.729, 7.36, 20.049], [5.794, 3.825, 23.723], [10.097, 3.717, 20.144], [8.235, 3.822, 23.767], [1.833, 9.071, 23.348], [7.258, 0.303, 19.794], [0.54, 7.322, 23.715], [7.026, 1.94, 17.804], [4.813, 0.717, 16.958], [3.542, 7.404, 18.316], [0.35, 3.184, 15.211], [0.824, 9.016, 19.669], [0.584, 5.566, 21.759], [2.134, 9.061, 17.835], [1.834, 5.57, 23.347], [7.089, 5.572, 23.348], [6.976, 6.029, 17.816], [4.696, 0.353, 20.07], [7.341, 7.399, 19.922], [9.671, 0.323, 22.242], [3.306, 9.075, 21.962], [2.981, 0.323, 23.777], [3.306, 5.574, 21.961], [0.58, 2.07, 21.76], [8.237, 0.321, 23.77], [4.422, 0.323, 22.254], [2.034, 1.624, 17.655], [6.133, 5.758, 19.6], [3.406, 0.343, 18.412], [6.211, 9.094, 19.653], [4.422, 3.825, 22.251], [6.076, 2.552, 15.372], [0.614, 8.847, 16.188], [7.698, 5.06, 15.238], [0.583, 9.068, 21.76], [8.554, 2.072, 21.954], [1.835, 2.072, 23.347], [2.98, 7.322, 23.776], [0.516, 5.478, 19.6], [6.474, 7.532, 15.181], [0.42, 7.049, 12.686], [10.068, 1.911, 17.819], [2.2, 4.468, 14.407], [8.954, 3.764, 14.279], [9.4, 7.675, 16.154], [4.883, 9.824, 14.475], [6.7, 1.118, 13.797], [1.356, 7.658, 14.58], [8.724, 7.992, 12.61], [8.683, 0.26, 18.021], [5.613, 5.26, 15.886], [2.53, 2.333, 13.763], [5.65, 4.018, 11.001], [9.933, 5.755, 18.039], [1.964, 0.283, 19.86], [3.054, 8.986, 13.719], [8.364, 6.921, 14.568], [9.887, 5.526, 13.671], [4.688, 9.087, 18.215]]}, "structure_after_r2SCAN": {"cell_angstrom": [10.5, 10.5, 29.0], "elements": "O O Si O O O O O O O Si O O O Si Si O O Si Si O O Si Si O O Si O Si Si O Si Si Si Si Si O Si Si O Si O Si O O O O O Si O O O O O O Si O O O O O O O Si O O Si O O O O O O Hf Hf Hf O O O Hf O O O O O Hf O O O Hf Hf Hf O O O Hf O O O O O Hf O O O O O O O Hf O O O O Hf O Hf O O Hf Hf O O O Hf O O O O O Hf O Hf Hf Hf Hf O Hf O O O Hf O Hf O Lu O Pm Lu O O Lu O O Lu Pm O O O O Lu Lu O O", "tags": "10100010110100101111011010000011100011111111101011110000100000100001011122112221211122111112122221211212212122121111121221112222222111121112222111111111111111111111", "positions_angstrom": [[8.696, 8.835, 10.084], [10.096, 2.97, 6.147], [1.486, 10.174, 11.378], [10.276, 7.886, 8.27], [8.275, 9.634, 7.626], [0.673, 5.413, 7.388], [8.175, 4.735, 10.5], [6.567, 9.819, 5.482], [1.021, 6.384, 9.884], [0.309, 0.658, 11.857], [7.968, 6.648, 6.496], [7.221, 0.244, 15.589], [10.433, 0.871, 7.691], [6.603, 4.826, 8.488], [5.6, 3.574, 12.494], [10.237, 1.318, 6.136], [10.128, 8.88, 17.805], [3.376, 4.081, 16.221], [9.296, 1.185, 11.999], [1.571, 5.007, 10.591], [8.426, 7.992, 5.64], [7.112, 3.179, 12.842], [3.484, 3.863, 17.824], [3.906, 7.888, 8.046], [2.944, 0.223, 11.977], [9.047, 0.356, 5.512], [1.273, 0.52, 8.522], [5.052, 3.951, 6.666], [8.095, 9.594, 6.014], [8.754, 8.41, 8.578], [3.002, 2.662, 11.186], [5.161, 7.792, 10.914], [3.024, 2.839, 9.586], [2.573, 0.771, 5.982], [4.541, 2.48, 7.117], [5.128, 10.182, 6.147], [6.354, 8.864, 11.334], [3.324, 1.743, 12.475], [7.95, 8.945, 11.502], [8.111, 0.027, 11.926], [6.608, 5.037, 10.103], [4.192, 7.656, 12.152], [6.366, 1.492, 16.287], [2.622, 4.411, 9.501], [2.003, 5.446, 12.068], [2.347, 10.496, 7.418], [4.949, 1.967, 12.542], [4.578, 6.407, 7.897], [9.35, 3.666, 10.145], [0.258, 4.075, 10.828], [6.12, 6.519, 10.502], [9.01, 2.202, 10.76], [7.896, 7.128, 8.065], [5.435, 1.147, 6.829], [3.135, 2.264, 6.321], [9.962, 4.317, 7.109], [9.026, 1.644, 13.495], [4.354, 2.448, 8.723], [2.32, 7.533, 7.807], [6.473, 6.124, 6.138], [8.878, 5.3, 6.386], [1.109, 0.936, 5.301], [4.32, 8.309, 9.575], [0.96, 6.769, 8.282], [9.624, 3.639, 8.556], [4.681, 8.892, 7.032], [5.628, 5.337, 7.289], [1.782, 1.961, 9.057], [3.78, 10.468, 5.223], [1.475, 8.775, 12.085], [2.064, 3.952, 18.64], [1.298, 10.016, 9.77], [5.966, 5.481, 21.386], [7.22, 1.979, 22.968], [0.772, 1.929, 19.081], [6.159, 1.902, 19.256], [8.689, 5.483, 21.573], [5.966, 1.98, 21.386], [5.928, 0.23, 23.342], [0.982, 1.394, 15.644], [5.927, 7.236, 23.342], [10.101, 10.406, 15.699], [4.15, 7.341, 15.99], [6.563, 3.789, 19.581], [0.674, 3.732, 23.334], [9.805, 7.231, 21.861], [1.977, 6.989, 19.012], [4.686, 4.475, 13.468], [7.348, 8.863, 17.433], [5.797, 8.987, 15.886], [8.756, 7.184, 17.846], [7.223, 8.978, 22.968], [10.086, 0.254, 19.641], [3.441, 1.982, 21.582], [5.969, 8.976, 21.384], [9.803, 3.731, 21.86], [0.674, 0.231, 23.335], [4.389, 5.264, 18.156], [8.69, 8.98, 21.574], [4.312, 2.61, 18.492], [1.994, 10.126, 14.996], [4.553, 7.234, 21.872], [10.052, 7.238, 19.744], [8.37, 7.229, 23.391], [3.115, 3.731, 23.394], [4.822, 7.282, 19.678], [5.927, 3.734, 23.343], [10.215, 3.619, 19.764], [8.368, 3.731, 23.386], [1.966, 8.98, 22.967], [7.358, 0.219, 19.378], [0.673, 7.231, 23.335], [7.269, 2.019, 17.513], [5.089, 0.702, 16.864], [3.628, 7.32, 17.94], [0.444, 3.219, 14.999], [0.91, 8.965, 19.302], [0.717, 5.475, 21.378], [2.232, 9.006, 17.53], [1.967, 5.479, 22.966], [7.222, 5.481, 22.967], [7.028, 5.992, 17.449], [4.802, 0.254, 19.716], [7.449, 7.324, 19.571], [9.804, 0.232, 21.862], [3.438, 8.984, 21.582], [3.114, 0.232, 23.397], [3.439, 5.483, 21.58], [0.713, 1.979, 21.38], [8.37, 0.23, 23.389], [4.555, 0.232, 21.873], [2.201, 1.55, 17.238], [6.224, 5.684, 19.23], [3.488, 0.243, 18.066], [6.316, 9.023, 19.291], [4.555, 3.734, 21.87], [6.101, 2.537, 15.138], [0.707, 8.754, 15.894], [7.653, 5.008, 14.965], [0.716, 8.976, 21.38], [8.687, 1.98, 21.573], [1.968, 1.981, 22.966], [3.113, 7.231, 23.395], [0.607, 5.392, 19.22], [6.484, 7.495, 14.877], [0.495, 6.981, 12.522], [10.241, 1.803, 17.409], [2.201, 4.427, 14.249], [8.982, 3.717, 14.135], [9.476, 7.597, 15.845], [5.07, 9.902, 14.246], [6.69, 1.033, 13.584], [1.485, 7.459, 14.413], [8.792, 7.985, 12.481], [8.798, 0.209, 17.596], [5.593, 5.302, 15.578], [2.527, 2.193, 13.77], [5.609, 4.039, 10.914], [9.988, 5.638, 17.678], [2.078, 0.239, 19.511], [3.221, 8.82, 13.648], [8.37, 6.839, 14.31], [9.905, 5.463, 13.446], [4.786, 8.988, 17.842]]}, "notes_on_the_results": {"known_limit": "Where our DFT code holds a lanthanide's 4f shell in the core, it uses pslibrary's PAW files with an added f projector. That projector was set by agreement with VASP, so a repeat in VASP isn't wholly independent. "}, "run_times": ["melt and quench of 2 cells with the learned potential PET-MAD, 64 runs (164 atoms): 2,552 to 5,030 s each on 4 vCPUs (AMD EPYC, Intel Xeon).", "r²SCAN relaxation in our DFT code, 128 runs (164 atoms): 147 to 1,136 s each on 16 vCPUs (AMD EPYC, Intel Xeon).", "HSE06 single point in our DFT code, 4 runs (164 atoms): 464 to 1,301 s each on 16 vCPUs (AMD EPYC, Intel Xeon)."]}